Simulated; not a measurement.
{"material": "amorphous Si₇₂Al₂₈ oxynitride with 37% N", "nominal_atomic_percent": {"Al": 10.9, "N": 22.6, "O": 38.48, "Si": 28.02}, "how_its_cells_were_made": "The learned potential PET-MAD-S 1.6 cooled 6 melts of about 102 atoms (starting temperature 3700 to 4300 K) at 81 to 94 K/ps, with its pressure corrected to DFT's, to 45% of their starting temperature, and then to 300 K in a few ps. VASP, in r²SCAN+rVV10 without spin, then relaxed each glass's atoms and volume at 0 K. Springs kept the hot anions from pairing. So fast a quench leaves more disorder than a real glass has, and the composition may really crystallise or unmix.", "cell": "Number 2 of 6. One cell's values scatter about the glass's.", "atoms_in_the_cell": {"Al": 11, "N": 23, "O": 40, "Si": 29}, "structure": {"method": "A learned potential's quench, last relaxed in r²SCAN+rVV10 by our DFT code.", "cubic_cell_side_angstrom": 10.665, "positions_angstrom": {"Al": [[8.06, 7.11, 3.9], [0.38, 3.98, 4.04], [3.88, 10.07, 4.33], [10.43, 5.24, 7.84], [10.18, 0.91, 1.24], [0.55, 7.29, 4.55], [6.52, 1.15, 5.64], [5.61, 5.17, 9.76], [1.84, 3.45, 1.33], [8.03, 0.07, 8.38], [4.23, 0.44, 6.85]], "N": [[0.11, 8.39, 9.48], [0.59, 7.37, 1.3], [6.49, 0.21, 9.32], [0.66, 4.59, 2.33], [1.84, 3.35, 5.19], [7.51, 8.3, 5.29], [8.78, 8.52, 0.97], [4.04, 10.05, 8.3], [4.59, 8.2, 4.59], [0.98, 0.97, 4.02], [8.43, 8.75, 8.84], [0.13, 10.0, 2.39], [6.83, 7.63, 2.53], [6.02, 8.22, 7.69], [2.5, 9.08, 10.57], [9.41, 3.24, 4.39], [6.14, 8.37, 10.25], [3.09, 10.4, 2.66], [1.21, 1.67, 1.32], [9.83, 7.22, 3.27], [7.29, 6.01, 9.48], [1.81, 4.96, 7.77], [4.33, 6.19, 3.01]], "O": [[5.23, 10.61, 5.37], [4.49, 8.49, 1.72], [3.37, 3.64, 2.23], [1.95, 6.39, 10.04], [6.75, 10.23, 1.4], [4.46, 0.1, 0.32], [9.72, 9.32, 6.8], [0.79, 2.49, 8.75], [2.36, 3.83, 10.34], [7.07, 3.73, 5.9], [5.29, 4.08, 3.99], [0.57, 1.3, 6.48], [9.96, 5.09, 9.48], [5.62, 3.59, 9.04], [9.63, 0.05, 10.5], [0.68, 5.56, 5.19], [9.46, 0.98, 8.25], [9.47, 4.26, 6.85], [2.96, 0.64, 5.62], [10.23, 6.87, 7.26], [7.2, 1.6, 4.18], [9.13, 10.34, 4.51], [6.15, 2.02, 0.83], [5.6, 4.59, 1.09], [4.66, 4.12, 6.56], [7.58, 0.07, 6.61], [3.17, 5.91, 5.63], [8.95, 1.62, 2.15], [0.66, 8.99, 4.95], [3.31, 2.6, 8.11], [5.88, 6.2, 5.72], [7.45, 3.62, 2.56], [5.45, 1.74, 7.02], [2.07, 7.34, 3.74], [2.49, 7.89, 8.08], [9.05, 5.71, 1.11], [4.26, 5.94, 8.96], [7.88, 3.75, 10.59], [8.27, 5.64, 4.77], [1.4, 10.53, 8.42]], "Si": [[5.52, 9.46, 8.93], [10.14, 8.43, 2.04], [6.85, 3.42, 1.11], [8.32, 2.45, 3.36], [5.76, 4.6, 5.46], [2.75, 6.35, 8.64], [6.04, 0.53, 0.28], [1.99, 4.83, 5.97], [8.47, 9.59, 5.78], [0.35, 1.09, 8.05], [8.6, 5.19, 10.29], [7.06, 8.64, 1.14], [0.03, 10.23, 4.14], [2.08, 3.43, 8.85], [9.42, 9.16, 10.23], [1.33, 7.78, 10.55], [5.2, 7.63, 2.88], [3.57, 9.69, 1.14], [2.55, 9.44, 8.83], [7.05, 7.61, 9.01], [3.43, 6.83, 4.32], [4.59, 4.57, 2.57], [10.45, 5.95, 1.92], [8.61, 4.25, 5.51], [1.62, 0.56, 2.49], [4.84, 3.08, 7.77], [6.02, 7.82, 5.96], [1.65, 1.67, 5.38], [9.92, 8.23, 7.99]]}}, "density": {"method": "The volume that VASP's r²SCAN+rVV10 gave after the learned potential's quench.", "known_error": "It was 4% from the measured density (root mean square) in 45 oxide glasses and dense films.", "g_per_cm3": 2.84}, "thermal_conductivity": {"method": "Calculated by the harmonic theory of Allen and Feldman, in r²SCAN+rVV10 without spin, by our plane-wave PAW DFT code. That relaxed the cell's atoms again at its volume, to 0.003 eV/Å, and found its force constants by perturbation theory, at 500 eV and Γ. They were interpolated to 4×4×4 wavevectors, with the long-ranged forces of the Born charges. A mode's diffusivity sums its couplings to the others by the heat flux, and we gave that sum's delta function a Gaussian's standard deviation of 1.6 meV, which is four spacings of the lower half of the modes. The modes have Bose–Einstein statistics, and the structure is frozen at every temperature. Anharmonicity, the long free paths of sound waves, any electrons' heat and a film's interfaces are left out.", "known_error": "It usually reads low, and it failed its check on films. For about 55 bulk oxide glasses at room temperature, it gave a median 0.8 of the measured value, and 0.65 to 1.1 for eight in ten. About a quarter of those were measured as diffusivities, which we multiplied by our own heat capacities. For 19 oxide and nitride films the median was 0.8 too, but that range was 0.5 to 1.6, and it predicted the changes between one laboratory's films no better than assuming none. In–Zn and In–Ga–Zn oxides read 0.45 to 0.75, and no oxide of Hf or Zr could be checked. Other temperatures are nearly unchecked, and the cold values can be much lower still, as Si₃N₄'s was at 100 K.", "at_300_k_w_per_m_k": 1.19, "along_x_y_and_z_at_300_k_w_per_m_k": [1.23, 1.12, 1.22], "by_temperature_w_per_m_k": {"100 K": 0.483, "150 K": 0.746, "200 K": 0.94, "250 K": 1.08, "300 K": 1.19, "400 K": 1.33, "500 K": 1.42, "600 K": 1.48}}, "dielectric_response": {"method": "Perturbation theory in r²SCAN+rVV10 by our DFT code, on a shifted 2×2×2 mesh, with the ions' part from the harmonic modes at Γ. One soft mode can dominate that part in a cell.", "known_error": "These weren't themselves checked against measurements. In 356 oxide cells both constants were a median 2% above those of a method in VASP, whose static constant erred by about 25% against measured oxides. That one was 1.6 to 1.8 times too high for five of nine films with much La or Zr, and only 0.4 to 0.6 of the four highest measured constants, those of Nb₂O₅, SrTa₂O₆, LaLuO₃ and a bismuth borate.", "electronic_dielectric_constant": 3.06, "static_dielectric_constant": 6.8, "mean_born_charges_e": {"Al": 2.8, "N": -2.2, "O": -1.83, "Si": 3.2}}, "run_times": ["r²SCAN+rVV10 relaxation, perturbation theory with a field and Allen–Feldman sums in our DFT code (103 atoms): 386 s on 16 vCPUs (AMD EPYC)."]}